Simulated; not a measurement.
{"formula": "NbVW2", "space_group": "Immm", "property": "relaxed structure and formation energy", "method": {"name": "r²SCAN", "program": "dft", "known_error": "On alloys and other crystals with few anions or none in our tests, it missed measured formation enthalpies by 0.05 eV per atom and volumes by 1.5% on average. Its competing phases and elements may have used any of our builds. Put on one zero, their energies agreed within 0.13 meV per atom in nine of ten, but about one magnetic run in fifty ended in another state."}, "notes": ["A learned potential took the relaxation's first steps, and DFT finished it. No distortion of lower symmetry was looked for, except any that an order of spins or orbitals brings, so the crystal may be unstable against one.", "The values with spin–orbit coupling rest on a further run, with no atom moved. All the others leave it out.", "The hull is built from a list of measured and predicted phases of these elements, in the same method. Most of those were relaxed by a learned potential and then loosely by DFT, which in a few left the potential's cell as it was.", "In our tests the cohesive energies of 22 transition metals missed by 0.4 eV per atom on average, and a compound carries its elements' errors in proportion.", "The states at the Fermi level are averaged over about 0.1 eV.", "The formation energy is relative to bcc Nb, bcc V and bcc W.", "Our list of phases has no other structure of this formula, so none was compared."], "values": {"formation_energy_eV_per_atom": -0.036, "energy_above_hull_meV_per_atom": 45, "cohesive_energy_eV_per_atom": 6.8, "band_gap_eV": 0.0, "states_at_fermi_level_per_eV_per_atom": 0.79, "unenhanced_sommerfeld_coefficient_mJ_per_K2_per_mol_of_atoms": 1.85, "density_g_per_cm3": 13.53, "volume_Å3_per_atom": 15.69, "magnetic_order": "none", "formation_energy_with_spin_orbit_eV_per_atom": -0.027, "band_gap_with_spin_orbit_eV": 0.0, "states_at_fermi_level_with_spin_orbit_per_eV_per_atom": 0.8, "dimensions_of_bonding": 3, "is_polar": false, "nearest_neighbours_Å": {"V–W": 2.69, "Nb–V": 2.74}, "neighbours": {"Nb": "4 V at 2.74 Å, 8 W (4 at 2.75 and 4 at 3.14 Å) and 2 Nb at 3.14 Å", "V": "8 W (4 at 2.69 and 4 at 3.18 Å), 4 Nb at 2.74 Å and 2 V at 3.14 Å", "W": "4 V (2 at 2.69 and 2 at 3.18 Å), 6 W (4 at 2.74 and 2 at 3.14 Å) and 4 Nb (2 at 2.75 and 2 at 3.14 Å)"}, "lowest_mixture_of_other_formulas": [{"formula": "VW2", "space_group": "I4/mmm", "share_of_atoms": 0.429, "formation_energy_eV_per_atom": -0.096, "structure_is_from": "OQMD"}, {"formula": "NbW", "space_group": "Fd-3m", "share_of_atoms": 0.357, "formation_energy_eV_per_atom": -0.058, "structure_is_from": "OQMD"}, {"formula": "Nb2V3W", "space_group": "R-3m", "share_of_atoms": 0.214, "formation_energy_eV_per_atom": -0.089, "structure_is_from": "Alexandria"}], "energy_above_that_mixture_meV_per_atom": 45}, "structure": {"cell": {"a": 3.145, "b": 4.497, "c": 8.877}, "sites": [["Nb", "2a", 0, 0, 0], ["V", "2c", 0.5, 0.5, 0], ["W", "4j", 0.5, 0, 0.2537]], "relaxed_in": "r²SCAN", "before_relaxation": {"source": "a calculated one, made by putting other elements into a structure from the Materials Project or the Crystallography Open Database and relaxing it with the learned potential PET-OMat", "space_group": "Immm", "cell": {"a": 3.163, "b": 4.507, "c": 8.966}, "sites": [["Nb", "2a", 0, 0, 0], ["V", "2c", 0.5, 0.5, 0], ["W", "4j", 0.5, 0, 0.2543]]}}, "notes_on_the_results": {"notes": ["No lower state came from starting with parallel or opposed spins."]}, "run_times": {"relaxation_and_ground_state": ["r²SCAN single point, 17 runs: from 3 s (4 atoms, 480 k-points, light settings) to 29 s (8 atoms, 240 k-points, spin-polarised, light settings) on 4 vCPUs, summing to 3.2 min.", "r²SCAN relaxation, 2 runs (4 atoms, 7 steps): 11 s (648 k-points) and 70 s (3,456 k-points) on 4 vCPUs (Intel Xeon).", "r²SCAN single point with band energies (4 atoms, 800 k-points, bands at 520 k-points): 16 s on 4 vCPUs (Intel Xeon 6975P-C).", "r²SCAN single point with density of states (4 atoms, 3,087 k-points): 83 s on 4 vCPUs (AMD EPYC 7R43).", "r²SCAN+SOC single point with density of states (4 atoms, 3,087 k-points): 1.8 min on 4 vCPUs (Intel Xeon 6975P-C).", "Together these used 32 vCPU-minutes."]}}